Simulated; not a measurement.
{"formula": "Ba3Te2Se", "space_group": "Immm", "property": "spin–orbit splittings at the band edges", "method": {"name": "r²SCAN with spin–orbit coupling", "program": "dft", "known_error": "In our tests on 11 semiconductors with no atom heavier than tellurium, r²SCAN's split-off energies were typically 5% under the measured ones (in Carrier and Wei, arXiv:cond-mat/0403409), while its gaps are usually too narrow, and its spin splittings have had only one test against measurement (Sakano et al., arXiv:1205.3005)."}, "notes": ["The bands, and so the gap, were made self-consistent with spin–orbit coupling, with no atom moved.", "The crystal has an inversion, which with time reversal keeps every level twofold, so no band's spins are split.", "Coordinates of k are in the reciprocal axes of the conventional cell.", "The remaining notes are on the crystal's structure and ground state.", "The gap in r²SCAN+rVV10 is typically 20 to 30% too narrow, by our tests.", "With spin–orbit coupling a gap in r²SCAN+rVV10 is usually too narrow, so it needn't be nearer the real one than the gap without."], "caution": "The crystal's structure or ground state is in some doubt; see the notes after the results.", "structure": {"cell": {"a": 4.851, "b": 6.9, "c": 14.613}, "sites": [["Ba", "2a", 0, 0, 0], ["Ba", "4i", 0, 0, 0.3431], ["Te", "4j", 0.5, 0, 0.1692], ["Se", "2d", 0.5, 0, 0.5]], "relaxed_in": "r²SCAN+rVV10", "starting_structure": "a calculated one from the Alexandria database"}, "values": {"r²SCAN_gap_without_the_coupling_eV": 1.99, "r²SCAN_gap_with_the_coupling_eV": 1.77, "valence_top_at": "Γ", "conduction_bottom_at": "zone-boundary point k = (0.5, 0, 0.5)", "valence_spin_splitting_meV": 0, "valence_spin_splitting_coefficient_α_eV_Å": 0, "conduction_spin_splitting_meV": 0, "conduction_spin_splitting_coefficient_α_eV_Å": 0}, "ground_state": {"method": "r²SCAN+rVV10", "program": "dft", "energy_above_hull_meV_per_atom": 17, "magnetic_order": "none"}, "notes_on_the_results": {"notes": ["Without the coupling, the valence edge at Γ has three levels within 94 meV. With it, the second pair of levels there lies 64 meV lower than the first, and the third 767 meV lower. The closest fit to one threefold level has a split-off energy of 732 meV. That doesn't count as a value, since without the coupling another level lies 769 meV lower, and the coupling here may be strong enough to mingle the two.", "Without the coupling, the conduction edge isn't a threefold level that lies clear of the other bands, so it gets no split-off energy.", "The remaining notes are on the crystal's structure and ground state.", "Another structure of this formula, one from OQMD in space group P-3m1, lies 5 meV per atom below the crystal."]}, "run_times": {"this_property": ["r²SCAN single point, 2 runs (6 atoms): 8 s (48 k-points) and 12 s (160 k-points) on 4 vCPUs (AMD EPYC).", "r²SCAN single point with band energies, 2 runs (6 atoms, 48 k-points): 9 s (bands at 21 k-points) and 13 s (bands at 42 k-points) on 4 vCPUs (AMD EPYC).", "r²SCAN+SOC single point with band energies (6 atoms, 48 k-points, with a search for the band edges over many further k-points): 11 s on 16 vCPUs (AMD EPYC).", "Together these used 5.7 vCPU-minutes."]}}